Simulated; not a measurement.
{"formula": "CsKAs2P", "space_group": "Fmmm", "property": "spin–orbit splittings at the band edges", "method": {"name": "r²SCAN with spin–orbit coupling", "program": "dft", "known_error": "In our tests on 11 semiconductors with no atom heavier than tellurium, r²SCAN's split-off energies were typically 5% under the measured ones (in Carrier and Wei, arXiv:cond-mat/0403409), while its gaps are usually too narrow, and its spin splittings have had only one test against measurement (Sakano et al., arXiv:1205.3005)."}, "notes": ["The bands, and so the gap, were made self-consistent with spin–orbit coupling, with no atom moved.", "The crystal has an inversion, which with time reversal keeps every level twofold, so no band's spins are split.", "Coordinates of k are in the reciprocal axes of the conventional cell."], "caution": "The crystal's structure or ground state is in some doubt; see the notes after the results.", "structure": {"cell": {"a": 8.434, "b": 9.911, "c": 16.138}, "sites": [["Cs", "8f", 0.25, 0.25, 0.25], ["K", "8h", 0, 0.2462, 0], ["As", "16n", 0.237, 0, 0.4258], ["P", "8i", 0, 0, 0.3586]], "relaxed_in": "r²SCAN+rVV10", "starting_structure": "a calculated one from the Open Quantum Materials Database"}, "values": {"r²SCAN_gap_without_the_coupling_eV": 0.66, "r²SCAN_gap_with_the_coupling_eV": 0.65, "valence_top_at": "zone-boundary point k = (0, 1, 0)", "conduction_bottom_at": "near k = (0.69, 0, 1)", "valence_spin_splitting_meV": 0, "valence_spin_splitting_coefficient_α_eV_Å": 0, "conduction_spin_splitting_meV": 0, "conduction_spin_splitting_coefficient_α_eV_Å": 0}, "ground_state": {"method": "r²SCAN+rVV10", "program": "dft", "energy_above_hull_meV_per_atom": 19, "magnetic_order": "none"}, "notes_on_the_results": {"notes": ["Without the coupling, neither edge is a threefold level that lies clear of the other bands, so no split-off energy is given.", "The remaining notes are on the crystal's structure and ground state.", "At its size, the gap in r²SCAN+rVV10 is typically 20 to 40% too narrow, by our tests, and can be under half the real one."]}, "run_times": {"this_property": ["r²SCAN single point, 2 runs (10 atoms): 9 s (32 k-points) and 18 s (128 k-points) on 4 vCPUs (Intel Xeon).", "r²SCAN single point with band energies (10 atoms, 75 k-points, bands at 88 k-points): 14 s on 16 vCPUs (Intel Xeon).", "r²SCAN single point with band energies, 2 runs (10 atoms, 75 k-points): 15 s (bands at 10 k-points) and 17 s (bands at 17 k-points) on 4 vCPUs (Intel Xeon).", "r²SCAN+SOC single point with band energies (10 atoms, 63 k-points, with a search for the band edges over many further k-points): 10 s on 16 vCPUs (AMD EPYC).", "Together these used 10 vCPU-minutes."]}}